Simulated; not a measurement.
{"formula": "Y6AsO12", "space_group": "R-3", "property": "magnetocrystalline anisotropy and orbital moments", "method": {"name": "r²SCAN with spin–orbit coupling, by second variation with a local stand-in for r²SCAN's exchange–correlation kernel in the spins' response", "program": "dft", "known_error": "On 20 ferromagnetic metals in our tests, given their measured structures and orders, it had the measured easy direction for 15 and the anisotropy constant within a factor of two for 10, but another order can reverse its sign."}, "notes": ["These values belong to the calculated collinear order, which may well not be the real one, and another order would have others.", "The finest k-mesh has 1,280 points, with 140 empty bands and a smearing of 0.1 eV.", "An element's sites are numbered as they come in the structure.", "The remaining notes are on the crystal's structure and ground state.", "r²SCAN can give a metal moments that are too large, or that the real one lacks, and can choose the wrong order."], "caution": "The crystal's structure or ground state is in some doubt; see the notes after the results.", "structure": {"cell": {"a": 9.659, "c": 9.238}, "sites": [["Y", "18f", 0.0516, 0.2609, 0.6517], ["As", "3a", 0, 0, 0], ["O", "18f", 0.0375, 0.2261, 0.4033], ["O", "18f", 0.0438, 0.1821, 0.8922]], "relaxed_in": "r²SCAN", "starting_structure": "a calculated one from the Alexandria database"}, "values": {"anisotropy_constant_MJ_per_m3": null}, "ground_state": {"method": "r²SCAN", "program": "dft", "energy_above_hull_meV_per_atom": 69, "magnetic_order": "ferromagnetic"}, "notes_on_the_results": {"notes": ["None of the figures below is given as a value, since it is an oxide or a halide that comes out as a metal, which is often false and then spoils the anisotropy.", "Spin–orbit coupling is added to the collinear state by second variation. In r²SCAN the spin moments within atomic spheres are O1 0.15 μB.", "The spins come out lying in the plane at right angles to c. Along c they cost 0.0074 meV per magnetic atom more, so K = −0.0287 MJ/m³, to within about 0.0195 from the k-points and their smearing.", "Orbital moments within atomic spheres, in second variation, with the spins along c and then along a, and positive where parallel to the atom's spin: O1 0.002 and 0.002 μB.", "The remaining notes are on the crystal's structure and ground state.", "The ground state's Fermi level lies about 0.1 eV below a gap of about 4.1 eV, with 1 hole between them for every 19 atoms. The crystal's carriers and moments are those of holes in its anions' p bands. A functional without exact exchange spreads such holes too far, and so can a hybrid on the same symmetric structure. A real crystal would probably trap them, on single anions or in bonds between two, and not be a magnetic metal."]}, "run_times": {"this_property": ["r²SCAN single point with force-theorem magnetic anisotropy, 2 runs (19 atoms, 160 k-points, spin-polarised): 48 s and 2.5 min (1,280-point k-mesh for the non-self-consistent bands) on 16 vCPUs (AMD EPYC).", "pymatgen, Ewald sums of magnetic dipoles: 1 s on 4 vCPUs (Intel Xeon).", "Together these used 53 vCPU-minutes."]}}